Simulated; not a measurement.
{"formula": "SrPdF4", "space_group": "I4/mcm", "property": "quasiparticle band gap", "method": {"name": "G₀W₀ from r²SCAN, without phonons or spin–orbit coupling, but for the values that name the coupling", "program": "dft", "known_error": "In our tests on nine compounds of Fe, Co, Ni, Ru or Pt without moments, whose gaps are under 3 eV, G₀W₀ from r²SCAN missed the measured gap by 0.25 eV on average, and was usually too wide."}, "notes": ["For the gap with spin–orbit coupling, each band edge is moved as the coupling moves it in r²SCAN.", "Excitons absorb light below this gap: in our calculations on halides by 0.1 eV in a network with a narrow gap, as in PbI₂, and by 0.5 to 2.3 eV where the gap is wide or the complexes are separate, as in NaCl, LiF and Cs₂TiBr₆.", "The DFT code gives the quasiparticle levels, and our own scripts extrapolate them in plane waves and k-points and interpolate them onto a denser mesh of k-points.", "Coordinates of k are in the reciprocal axes of the conventional cell."], "caution": "Some of these results are doubtful; see the notes after them.", "structure": {"cell": {"a": 5.826, "c": 10.68}, "sites": [["Sr", "4a", 0, 0, 0.25], ["Pd", "4d", 0, 0.5, 0], ["F", "16l", 0.1699, 0.6699, 0.1318]], "relaxed_in": "r²SCAN", "starting_structure": "a calculated one from the Materials Project"}, "values": {"band_gap_eV": 5.2, "gap_type": "direct, or nearly so", "valence_top_at": "zone-boundary point k = (0.5, 0.5, 0)", "conduction_bottom_at": "zone-boundary point k = (0.5, 0.5, 0)", "least_direct_gap_eV": 5.2, "numerical_error_eV": 0.07, "quasiparticle_weight_at_valence_top": 0.78, "quasiparticle_weight_at_conduction_bottom": 0.78, "gap_between_the_same_states_in_r²SCAN_eV": 1.68, "gap_between_the_same_states_with_bare_exchange_eV": 13.6, "band_gap_with_spin_orbit_eV": 5.16, "least_direct_gap_with_spin_orbit_eV": 5.16}, "ground_state": {"method": "r²SCAN", "program": "dft", "energy_above_hull_meV_per_atom": 0, "band_gap_eV": 1.68, "magnetic_order": "none"}, "notes_on_the_results": {"notes": ["Other k-points, in another valley or along a flat band, lie so near an edge in energy that whether the gap is direct is too close to tell. Taken at face value, the valence band is 0.03 eV lower at the zone-boundary point k = (0, 0, 1) than at the zone-boundary point k = (0.5, 0.5, 0).", "On 32 k-points, with the screening and the empty bands cut off at 100 eV, G₀W₀'s gap is an unconverged 5.04 eV. Extrapolating the mesh, from 16 and 32 points, changes that by −0.01 eV. Extrapolating the basis, by runs with harder PAW files and cutoffs of up to 260 eV on a coarser mesh, and by a remainder that is fitted to higher cutoffs in small cells, changes it by +0.17 eV. The numerical error is about ±0.07 eV, mostly from the basis.", "G₀W₀ more than doubles r²SCAN's gap, so it depends more than usual on that start. In our tests on 14 such crystals, a start from HSE06 gave 0.1 to 1.3 eV more, with a median of 0.45."]}, "run_times": {"this_property": ["G₀W₀@r²SCAN quasiparticle energies with their ground state, 6 runs (12 atoms): from 10 s (4 k-points, 468 bands, 100 eV screening cutoff) to 66 s (4 k-points, 1,781 bands, 260 eV screening cutoff) on 4 vCPUs (AMD EPYC), summing to 2.6 min.", "r²SCAN single point with band energies (12 atoms, 75 k-points, bands at 5 k-points): 9 s on 4 vCPUs (Intel Xeon).", "r²SCAN+SOC single point with band energies (12 atoms, 75 k-points, with a search for the band edges over many further k-points): 13 s on 16 vCPUs (AMD EPYC).", "Together these used 14 vCPU-minutes."]}}